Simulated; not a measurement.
{"series": "3 layers of H-MoTe₂, stacked as AbA CaC AbA", "what_changes": "the density of added electrons", "about": "These values are gathered from the members' own records, and the series may have further members that aren't given here. A pair of members is compared in the methods that have both. The methods disagree on it if two put it in opposite orders, each by more than any stated margin, and it's otherwise too close to tell if one is within that margin. Signs are counted likewise. A percentage is null where the mean size is within the margin. Agreement between methods doesn't show that they're right.", "quantities": [{"quantity": "the potential's step in the stack, in mV", "methods_and_checks": ["Plane-wave PAW DFT in VASP, for free-standing layers with static nuclei, each in its method's own structure. Each layer's type of structure is assumed, and it may never have been made in that form. A stacking's letters are its planes' sites from the bottom, with capitals for the anions and a space between layers. A step is the electrostatic potential in the vacuum above less that below. With carriers, r²SCAN+rVV10's steps are 38% off those measured in bilayers over one gate, and mostly too high. The atoms are held."], "members": [{"member": "−3×10¹³ electrons/cm²", "r²SCAN+rVV10": 0.0, "rev-vdW-DF2": 0.0, "rev-vdW-DF2 with spin–orbit coupling": 0.0, "LDA": 0.0}, {"member": "−1×10¹³ electrons/cm²", "r²SCAN+rVV10": 0.0, "rev-vdW-DF2": 0.0, "rev-vdW-DF2 with spin–orbit coupling": 0.0, "LDA": 0.0}, {"member": "−0.3×10¹³ electrons/cm²", "r²SCAN+rVV10": 0.0, "rev-vdW-DF2": 0.0, "rev-vdW-DF2 with spin–orbit coupling": 0.0, "LDA": 0.0}, {"member": "0×10¹³ electrons/cm²", "r²SCAN+rVV10": 0.0, "rev-vdW-DF2": 0.0, "rev-vdW-DF2 with spin–orbit coupling": 0.0, "LDA": 0.0}, {"member": "+0.3×10¹³ electrons/cm²", "r²SCAN+rVV10": 0.0, "rev-vdW-DF2": 0.0, "rev-vdW-DF2 with spin–orbit coupling": 0.0, "LDA": 0.0}, {"member": "+1×10¹³ electrons/cm²", "r²SCAN+rVV10": 0.0, "rev-vdW-DF2": 0.0, "rev-vdW-DF2 with spin–orbit coupling": 0.0, "LDA": 0.0}, {"member": "+3×10¹³ electrons/cm²", "r²SCAN+rVV10": 0.0, "rev-vdW-DF2": 0.0, "rev-vdW-DF2 with spin–orbit coupling": 0.0, "LDA": 0.0}], "agreement": {"margin": 0.5, "all methods": {"on_each_member's_sign": {"agree": 0, "disagree": 0, "too_close_to_tell": 7}, "on_each_pair's_order": {"agree": 0, "disagree": 0, "too_close_to_tell": 21}}, "rev-vdW-DF2 against r²SCAN+rVV10": {"on_each_member's_sign": {"agree": 0, "disagree": 0, "too_close_to_tell": 7}, "on_each_pair's_order": {"agree": 0, "disagree": 0, "too_close_to_tell": 21}, "mean_difference": 0.0, "mean_absolute_difference_as_percent_of_the_mean_size": null, "mean_absolute_difference_in_changes_between_members_as_percent_of_their_mean_size": null}, "rev-vdW-DF2 with spin–orbit coupling against r²SCAN+rVV10": {"on_each_member's_sign": {"agree": 0, "disagree": 0, "too_close_to_tell": 7}, "on_each_pair's_order": {"agree": 0, "disagree": 0, "too_close_to_tell": 21}, "mean_difference": 0.0, "mean_absolute_difference_as_percent_of_the_mean_size": null, "mean_absolute_difference_in_changes_between_members_as_percent_of_their_mean_size": null}, "LDA against r²SCAN+rVV10": {"on_each_member's_sign": {"agree": 0, "disagree": 0, "too_close_to_tell": 7}, "on_each_pair's_order": {"agree": 0, "disagree": 0, "too_close_to_tell": 21}, "mean_difference": 0.0, "mean_absolute_difference_as_percent_of_the_mean_size": null, "mean_absolute_difference_in_changes_between_members_as_percent_of_their_mean_size": null}}}]}